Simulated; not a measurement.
{"formula": "Mg2Ag3Ga2", "space_group": "C2/m", "property": "electric field gradients and quadrupole couplings", "method": {"name": "r²SCAN", "program": "dft", "known_error": "In our tests on 74 crystals, 83 quadrupole couplings of various elements lay typically 10% from the measured ones, and within 25% four times in five, though small ones can be far off."}, "notes": ["The gradients are for atoms at rest. Vzz is the tensor's principal value of largest size. A coupling is the size of eQVzz/h, for the isotope's tabulated quadrupole moment Q (Stone, IAEA, INDC(NDS)-0833, 2021). A site's number counts its element's sites in the structure's order."], "caution": "Some of these results are doubtful; see the notes after them.", "structure": {"cell": {"a": 9.823, "b": 4.447, "c": 6.294, "beta": 108.5}, "sites": [["Mg", "4i", 0.382, 0, 0.6237], ["Ag", "2a", 0, 0, 0], ["Ag", "4i", 0.3371, 0, 0.0833], ["Ga", "4i", 0.1114, 0, 0.67]], "relaxed_in": "r²SCAN", "starting_structure": "a calculated one from the Alexandria database"}, "values": {"sites": {"Mg": {"Vzz_1e21_V_per_m2": -0.93, "asymmetry": 0.51, "isotope": "25Mg", "quadrupole_coupling_size_MHz": 4.48, "highest_NQR_line_MHz": 1.28}, "Ag1": {"Vzz_1e21_V_per_m2": 10.1, "asymmetry": 0.66}, "Ag2": {"Vzz_1e21_V_per_m2": -5.29, "asymmetry": 0.99}, "Ga": {"Vzz_1e21_V_per_m2": 1.49, "asymmetry": 0.96, "Vzz_axis": "along b", "isotope": "69Ga", "quadrupole_coupling_size_MHz": 6.14, "highest_NQR_line_MHz": 3.51}}}, "ground_state": {"method": "r²SCAN", "program": "dft", "energy_above_hull_meV_per_atom": 37, "magnetic_order": "none"}, "notes_on_the_results": {"notes": ["At Ga, a coarser mesh of k-points changes the gradient by 6%.", "By Löwdin's projections, Ga's p orbital along the axis of Vzz holds 1.11 electrons, and the two across it 1.06 each on average. These counts move charge from anions to cations, so they compare only between sites with like neighbours, and to about 0.03 electron. In our tests an imbalance of under 0.2 electron followed the gradient poorly.", "At Mg, Ag1 and Ag2, a coarser mesh of k-points may change the gradient by up to a quarter, or by 0.04 × 10²¹ V/m² where it is small.", "Where the asymmetry is near 1, Vzz's sign and axis say little."]}, "run_times": {"this_property": ["r²SCAN single point with electric field gradients, 2 runs (7 atoms): 20 s (3,388 k-points) and 49 s (1,600 k-points) on 16 vCPUs.", "r²SCAN single point (7 atoms, 784 k-points): 32 s on 16 vCPUs (Intel Xeon).", "Together these used 27 vCPU-minutes."]}}